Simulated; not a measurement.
{"formula": "Os2Si3", "space_group": "Pbcn", "property": "point defect", "of": {"defect": "B on Si's site", "site": ["Si", "8d", 0.1804, 0.0636, 0.5895]}, "method": {"name": "r²SCAN supercell at one k-point, searched from several starting structures in PBEsol, corrected for its size, and set against HSE06's band edges", "program": "VASP 6.6.1, with our DFT code for the band edges and the permittivity, and pydefect 0.10.1 for the correction", "known_error": "Twenty-four acceptors' levels were 0.26 eV from measured ones on average, and mostly too deep; formation energies were 0.5 eV off for Schottky and Frenkel pairs, nearly all in halides, and a like calculation of neutral oxygen vacancies was 0.8 eV off."}, "notes": ["This method can miss carriers that trap themselves on low-spin Co in its oxides, so it may miss one on Os here, and a shallow level may in truth be deep.", "Only the nearest neighbours are listed, so longer bonds may be left out.", "The remaining notes are on the crystal's structure and ground state.", "In an intermetallic compound, boride, carbide or silicide of a transition metal, the gap in r²SCAN can be too wide as well as too narrow."], "caution": "The crystal's structure or ground state is in some doubt; see the notes after the results.", "structure": {"cell": {"a": 11.188, "b": 8.963, "c": 5.591}, "sites": [["Os", "4c", 0, 0.0374, 0.25], ["Os", "4c", 0, 0.577, 0.25], ["Os", "8d", 0.2449, 0.1871, 0.2377], ["Si", "8d", 0.0742, 0.2048, 0.9427], ["Si", "8d", 0.1324, 0.3965, 0.397], ["Si", "8d", 0.1804, 0.0636, 0.5895]], "relaxed_in": "r²SCAN", "starting_structure": "a calculated one from the Materials Project"}, "values": {"host_band_gap_eV": 1.42, "stable_charges": [0, -1], "transition_levels": [{"charges": "0/-1", "above_valence_band_eV": 0.0, "below_conduction_band_eV": 1.42, "kind": "shallow acceptor"}], "formation_energy_with_fermi_level_at_valence_band_top_eV": {"0": 1.92, "-1": 1.92}, "formation_energy_with_fermi_level_in_mid_gap_eV": 1.21, "growth_for_these_energies": {"favours_the_defect": "most", "chemical_potentials_from_elements_at_0_K_eV": {"B": -0.41, "Si": -0.63}, "in_equilibrium_with": ["solid Os₂SiB₂ from our own calculations"]}}, "ground_state": {"method": "r²SCAN", "program": "our DFT code", "energy_above_hull_meV_per_atom": 0, "magnetic_order": "none"}, "notes_on_the_results": {"notes": ["Charges from +1 to −1 were calculated, in a supercell of 80 atoms whose images lie 10.6 Å apart. There, at one mean-value k-point, away from Γ, VASP relaxed ten defect structures with PBEsol, and then, with r²SCAN, the best at each charge that the defect held. A relaxation stops, often at its first step in the second functional, once it is predicted to gain under 4 meV more in the first or 8 meV in the second, and that gain is counted. One that runs out of steps may have up to 50 meV left. The size correction (after Kumagai and Oba) uses a static permittivity of 43 to 65 by axis. Of three sites it is on the one that is lowest at a charge of −1, by 0.21 and 0.28 eV in PBEsol. Its other charges were started only there, and on another site its levels may differ.", "Aligned by the mean electrostatic potential, HSE06's valence-band top lies 0.29 eV below r²SCAN's, and its conduction-band bottom 0.16 eV above r²SCAN's, whose gap is 0.97 eV with the supercell's settings. These values leave out spin–orbit coupling, which narrows the ground state's gap by 0.09 eV. Unless it is said below, a deep level stays put while those edges move, so its depth changes by that edge's shift.", "The level (0/−1) is shallow: no deeper state of its hole was found by a search that began in PBEsol, and a hydrogen-like model with a calculated band mass of 0.33 free-electron masses binds it by under 0.01 eV.", "At a charge of −1, it has 5 Os at 2.26 to 2.86 Å and 4 Si at 2.47 to 2.80 Å, where Si had 5 Os at 2.37 to 2.78 Å and 4 Si at 2.63 to 2.81 Å.", "The remaining notes are on the crystal's structure and ground state.", "Learned potentials relaxed some other structures of this formula and put them higher, and DFT didn't calculate them, so one may still be lower."]}, "run_times": {"this_property": ["Our DFT code, r²SCAN single point (40 atoms, 16 k-points): 29 s on 4 vCPUs (Intel Xeon).", "Our DFT code, HSE06 single point with band energies (40 atoms, 45 k-points, bands at 2 k-points): 3.7 min on 32 vCPUs (AMD EPYC).", "Our DFT code, r²SCAN single point with band energies (40 atoms, 32 k-points, bands at 4 k-points): 13 s on 16 vCPUs (Intel Xeon).", "Our DFT code, r²SCAN DFPT Γ-point phonons, permittivity and Born charges with their ground state (40 atoms, 54 k-points, 200-point k-mesh for the density and further k-points of its own for the field's response): 5.1 min on 16 vCPUs (AMD EPYC).", "pydefect, finite-size charge corrections, 9 runs: 2 to 3 s each on 4 vCPUs, summing to 19 s.", "Its runs, timed or not, include those on the perfect crystal, and any on an element, but not those behind its hull of competing phases."]}}